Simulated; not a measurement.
{"formula": "CdZnSe2", "space_group": "P3m1", "property": "electronic permittivity and Born charges", "method": {"name": "HSE06 perturbation theory, with the ions held, on the structure from r²SCAN+rVV10", "program": "dft", "known_error": "In our tests of HSE06 on 19 crystals without moments, the electronic permittivity was typically 2% from the measured one, and at worst 35% too low."}, "notes": ["Those differ slightly, which adds to the error of any difference between the runs, and can by itself fail a check.", "The indices and the reflectance, at normal incidence, hold well below the gap and above the vibrations, and the polarisability is by Clausius and Mossotti's relation. A single permittivity is a mean over directions, and the single index and the reflectance follow from the mean electronic permittivity. The principal indices are listed lowest first, and the birefringence is their spread.", "Tensors have x along a and y in the plane of a and b, and a Born tensor is that of the atom at its site's listed position, with a row for each direction of the field. An element's sites are numbered in the structure's order.", "The structure's stability wasn't tested in HSE06.", "The remaining notes are on the crystal's structure and ground state.", "The gap in r²SCAN+rVV10 is typically 20 to 30% too narrow, by our tests."], "caution": "Some of these results are doubtful; see the notes after them.", "structure": {"cell": {"a": 4.13, "c": 6.857}, "sites": [["Cd", "1a", 0, 0, 0], ["Zn", "1b", "1/3", "2/3", 0.492], ["Se", "1a", 0, 0, 0.3836], ["Se", "1b", "1/3", "2/3", 0.8476]], "relaxed_in": "r²SCAN+rVV10", "starting_structure": "a calculated one from the Open Quantum Materials Database"}, "values": {"electronic_permittivity": 6.02, "refractive_index": 2.45, "principal_refractive_indices": [2.439, 2.439, 2.485], "birefringence": 0.046, "reflectance_below_the_gap": 0.177, "electronic_polarisability_Å3_per_formula_unit": 15.1, "electronic_permittivity_tensor": [[5.95, 0, 0], [0, 5.95, 0], [0, 0, 6.17]], "born_charges_e": [{"site": "Cd", "mean": 2.12, "tensor": [[2.03, 0, 0], [0, 2.03, 0], [0, 0, 2.29]]}, {"site": "Zn", "mean": 2.11, "tensor": [[2.1, 0, 0], [0, 2.1, 0], [0, 0, 2.11]]}, {"site": "Se1", "mean": -2.11, "tensor": [[-2.16, 0, 0], [0, -2.16, 0], [0, 0, -2.02]]}, {"site": "Se2", "mean": -2.11, "tensor": [[-1.98, 0, 0], [0, -1.98, 0], [0, 0, -2.38]]}]}, "ground_state": {"method": "r²SCAN+rVV10", "program": "dft", "energy_above_hull_meV_per_atom": 29, "magnetic_order": "none"}, "notes_on_the_results": {"notes": ["The field's k-mesh was a little too coarse. So HSE06's response is corrected by two thirds of the change that r²SCAN shows from that mesh to a converged one, since HSE06's electronic permittivity changed by about that share in our tests. Uncorrected, the mean electronic permittivity is 5.90.", "Where the gap without exact exchange is narrow or closed, as it is here, HSE06's electronic permittivity can be far off.", "The remaining notes are on the crystal's structure and ground state.", "Another structure of this formula, one built by analogy in space group I-42d, lies 25 meV per atom below the crystal."]}, "run_times": {"this_property": ["HSE06 single point (4 atoms, 108 k-points): 19 s on 16 vCPUs (AMD EPYC).", "HSE06 DFPT permittivity and Born charges with their ground state (4 atoms, 108 k-points): 3.1 min on 16 vCPUs (AMD EPYC).", "r²SCAN DFPT permittivity and Born charges with their ground state (4 atoms, 108 k-points): 42 s on 4 vCPUs (AMD EPYC).", "r²SCAN DFPT permittivity and Born charges with their ground state (4 atoms, 288 k-points, 1,125-point k-mesh for the density and further k-points of its own for the field's response): 1.7 min on 4 vCPUs (AMD EPYC).", "Together these used 65 vCPU-minutes."]}}